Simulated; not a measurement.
{"formula": "Ti3O", "space_group": "P-31c", "property": "dilute substitutional solute", "of": {"solute": "Ba", "on_the_site_of": "Ti"}, "method": {"name": "r²SCAN supercell, relaxed in a fixed cell and corrected for its strain", "program": "dft", "known_error": "In pure non-magnetic metals, plain r²SCAN missed 22 measured heats of solution by 0.13 eV on average and up to 0.5, 32 changes of volume by 0.6 Å³ and up to 3.8, with transition metals' the worst, and 18 bindings with a vacancy by 0.07 eV and up to 0.2, and all three heats at saturation were 0.3 to 0.7 eV too high; no compound was checked."}, "notes": ["One atom of Ba took the place of one of Ti in a supercell of 64 atoms that repeats every 9.5 Å, and the atoms were relaxed in the fixed cell.", "The remaining notes are on the crystal's structure and ground state.", "A real form can lie above another if it is made at high pressure or temperature. DFT can also misrank two forms, as r²SCAN puts rutile above anatase, and hcp Co above bcc."], "caution": "The crystal's structure or ground state is in some doubt; see the notes after the results.", "values": {"replaces": "Ti", "heat_of_solution_from_its_element_eV": 4.97, "chemical_potential_of_the_replaced_atom_for_that_heat_from_its_element_eV": -0.14, "heat_of_solution_at_saturation_eV": 4.99, "change_of_volume_Å3_per_solute_atom": 11.6}, "structure": {"cell": {"a": 5.133, "c": 9.467}, "sites": [["Ti", "12i", -0.0066, 0.3273, 0.6174], ["O", "2a", 0, 0, 0.25], ["O", "2c", "1/3", "2/3", 0.25]], "relaxed_in": "r²SCAN", "starting_structure": "a measured one from the Crystallography Open Database"}, "ground_state": {"method": "r²SCAN", "program": "dft", "energy_above_hull_meV_per_atom": 6, "magnetic_order": "none"}, "notes_on_the_results": {"notes": ["Its heat of solution on Ti is 4.97 eV, counted from bcc Ba (space group Im-3m). That is for the growth of the host that favours the solute most, with a chemical potential, counted from the element at 0 K, of −0.14 eV for Ti, in equilibrium with solid Ti₂O (structure by analogy). At saturation the heat on Ti is 4.99 eV, with chemical potentials, counted from the elements at 0 K, of 0.00 eV for Ba and −0.13 eV for Ti, in equilibrium with elemental Ba and solid Ba₂TiO₄ from the Materials Project. The higher the heat at saturation, the less dissolves there. The other elements' sites weren't calculated, and may be cheaper.", "Relaxing moves the nearest atoms: 2 O by 0.13 Å outwards on average. The Ba ends 0.57 Å off the site, and as nearest neighbours has 2 O at 2.58 Å and 7 Ti at 2.68 to 3.10 Å. By the cell's stress and the host's bulk modulus, each atom of Ba would swell the crystal by 11.6 Å³, or 86% of a mean atom's volume. For the fixed cell's strain, 0.06 eV has been taken off its energy there. For a large misfit, larger cells changed the heats by up to 0.2 eV in our three tests, and may change them by more. This state has no moments, and no run started with one on the solute.", "No site between the atoms was calculated. The cell was relaxed again after the Ba had been pushed 0.3 Å off its place, so that no symmetry could hold it. That gained no more than 0.02 eV. A lower form may still have been missed. Zero-point motion and the entropy of vibrations are left out.", "The remaining notes are on the crystal's structure and ground state.", "The crystal lies 6 meV per atom above another structure of this formula, one from our own calculations in space group Cmmm."]}, "run_times": {"this_property": ["Choice of a supercell: 3 s on 16 vCPUs (Intel Xeon).", "r²SCAN single point (16 atoms, 864 k-points): 36 s on 4 vCPUs (Intel Xeon 6975P-C).", "r²SCAN single point, 4 runs: from 15 s (16 atoms, 864 k-points) to 8.9 min (64 atoms, 6×6×6 k-mesh) on 16 vCPUs (AMD EPYC), summing to 12 min.", "r²SCAN relaxation in a fixed cell, 3 runs (64 atoms, 3×3×3 k-mesh): from 1.7 min (5 steps) to 2.9 min (8 steps) on 16 vCPUs (AMD EPYC), summing to 7.0 min.", "Together these used 5.1 vCPU-hours.", "Its runs, timed or not, include those on the perfect crystal, but not any shared ones behind its elements' energies and its competing phases."]}}